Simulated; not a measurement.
{"formula": "TaZn", "space_group": "Cmme", "property": "Bader charges", "method": {"name": "r²SCAN, with Bader's analysis of the density", "program": "our DFT code", "known_error": "In our tests on over 100 crystals, our DFT code's and VASP's mean charges of an element differed by 0.01 e in the median, and by about 0.3 e at most, in perchlorates, where our DFT code's match a calculation with all the electrons."}, "notes": ["A Bader charge is not an oxidation state: in a salt it's usually smaller, and in an alloy it also counts how the atoms share the space.", "Our own script averages the atoms' charges, and gives any maximum of the density on a bond between two like atoms of a non-metal or metalloid to those atoms.", "Electrons between the atoms, as in an electride, count as an atom's unless the density has a maximum there.", "The values leave out spin–orbit coupling."], "structure": {"cell": {"a": 3.63, "b": 4.217, "c": 8.4}, "sites": [["Ta", "4g", 0, 0.25, 0.1376], ["Zn", "4g", 0, 0.25, 0.6112]], "relaxed_in": "r²SCAN", "starting_structure": "a calculated one from the Alexandria database"}, "values": {"mean_charges_e": {"Ta": 0.28, "Zn": -0.28}, "mean_basin_volumes_Å3": {"Ta": 17.1, "Zn": 15.0}}, "ground_state": {"method": "r²SCAN", "program": "our DFT code", "energy_above_hull_meV_per_atom": 119, "magnetic_order": "none"}, "run_times": {"this_property": ["Our DFT code, r²SCAN single point with Bader charges (4 atoms, 3,240 k-points): 31 s on 4 vCPUs (Intel Xeon)."]}}